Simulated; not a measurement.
{"formula": "Cd2TeSe", "space_group": "P-4m2", "property": "point defect", "of": {"defect": "Te vacancy"}, "method": {"name": "HSE06 supercell at one k-point, with the atoms held where r²SCAN+rVV10 left them after a search in PBEsol, and corrected for its size", "program": "VASP 6.6.1, with our DFT code for the band gap and the permittivities, and pydefect 0.10.1 for the correction", "known_error": "Seven anion vacancies' levels were 0.5 eV from measured ones on average."}, "notes": ["Charges from +2 to 0 were calculated, in a supercell of 48 atoms whose images lie 11.8 Å apart. There, at one mean-value k-point, away from Γ, VASP relaxed seven defect structures with PBEsol, and then, with r²SCAN+rVV10, the best at each charge that the defect held. A relaxation stops, often at its first step in the second functional, once it is predicted to gain under 4 meV more in the first or 8 meV in the second, and that gain is counted. One that runs out of steps may have up to 50 meV left. The size correction (after Kumagai and Oba) uses a static permittivity of 10.3 to 10.4 by axis.", "The remaining notes are on the crystal's structure and ground state.", "Without spin–orbit coupling, a narrow gap in r²SCAN+rVV10 of a compound of Sb, Te, Hg or Tl can be too wide as well as too narrow.", "With spin–orbit coupling a gap in r²SCAN+rVV10 is usually too narrow, so it needn't be nearer the real one than the gap without."], "caution": "Some of these results are doubtful; see the notes after them.", "values": {"host_band_gap_eV": 1.35, "stable_charges": [2, 0], "further_charges_may_be_stable": true, "transition_levels": [{"charges": "+2/0", "above_valence_band_eV": 0.96, "below_conduction_band_eV": 0.4}]}, "structure": {"cell": {"a": 4.47, "c": 6.284}, "sites": [["Cd", "2g", 0, 0.5, 0.2679], ["Te", "1a", 0, 0, 0], ["Se", "1c", 0.5, 0.5, 0.5]], "relaxed_in": "r²SCAN+rVV10", "starting_structure": "a calculated one from the Materials Project"}, "ground_state": {"method": "r²SCAN+rVV10", "program": "our DFT code", "energy_above_hull_meV_per_atom": 15, "magnetic_order": "none"}, "notes_on_the_results": {"notes": ["VASP then ran HSE06 on three of the defect's structures and on the perfect cell, with the atoms held. Those are the states that were stable in r²SCAN or might become so, and the hybrid hasn't tested any other charge. The valence-band top is the perfect cell's highest level, moved by r²SCAN's step from its k-point to the true top, and the gap of 1.4 eV is HSE06's by our DFT code. These values leave out spin–orbit coupling, which narrows the ground state's gap by 0.22 eV.", "As the Fermi level rises through the gap, the defect's charge goes from +2 to 0. (+2/0) lies 0.96 eV above the valence-band top and 0.40 eV below the conduction-band bottom. It takes more than one electron at once (negative U), and there the charge +1 lies 0.34 eV higher by a hydrogen-like estimate. No negative state was found to be stable in the gap.", "Counting from the valence-band top, the study from r²SCAN+rVV10's energies, in the same gap, has (+2/0) at 0.73 eV.", "At a charge of +2, its 4 nearest Cd (at first 2.80 Å away) move about 0.55 Å outwards. At a charge of 0, its 4 nearest Cd (at first 2.80 Å away) move by up to 0.5 Å outwards and 0.8 Å inwards.", "No run was made at a negative charge, since the search stops where PBEsol shows no level of the defect's own for more electrons, so such a state isn't ruled out."]}, "run_times": {"this_property": ["Our DFT code, r²SCAN single point, 2 runs (4 atoms): 7 s (72 k-points) and 9 s (294 k-points) on 4 vCPUs (AMD EPYC).", "Our DFT code, r²SCAN single point with band energies, 3 runs (4 atoms, 245 k-points): from 7 s (bands at 3 k-points) to 16 s (bands at 100 k-points) on 4 vCPUs (AMD EPYC), summing to 33 s.", "Our DFT code, HSE06 single point (4 atoms, 108 k-points): 19 s on 16 vCPUs (AMD EPYC).", "Our DFT code, r²SCAN DFPT Γ-point phonons, permittivity and Born charges with their ground state (4 atoms, 245 k-points, 1,296-point k-mesh for the density and further k-points of its own for the field's response): 25 s on 16 vCPUs (AMD EPYC).", "pydefect, finite-size charge corrections, 8 runs: 2 s each on 4 vCPUs, summing to 16 s.", "Its runs, timed or not, include those on the perfect crystal, and the semilocal search for the defect's structures."]}}